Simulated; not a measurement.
{"fragment": "SiH2Cl", "formula": "SiH2Cl", "covered_by": "F*, 25 in the cell, or 16.3 a nm²", "face": "NbSi₂(10-12)", "about": "Part of a network of reactions for the thermal atomic layer deposition of NbSi2 on itself. The slab was cut from the crystal at rev-vdW-DF2's lattice (a = 4.810, c = 6.607 Å), and is 7.6 Å thick, with its lowest 52% of atoms held and Si outermost. In rev-vdW-DF2 it had the lowest surface energy, by only 1 to 3%, of 24 endings of 6 low-index faces that aren't polar, each in its smallest cell, at chemical potentials midway between those of the film's equilibria with its two neighbouring solids. In rev-vdW-DF2's tests of this slab with Cl, CO and an adatom, a finer k-mesh than the energies' moved an energy of adsorption by up to 0.006 eV (0.5%), a wider cell (where the site was the same) by 0.01 eV (1.0%), and more held layers by 0.03 eV (2.5%), where the percentages are of those energies' mean size.", "method": "Plane-wave PAW DFT in our DFT code. rev-vdW-DF2 made the structures and vibrations, from starts that learned potentials proposed, and r²SCAN+rVV10, optB88-vdW and RPBE are single points on those structures. optB88-vdW is close kin to rev-vdW-DF2, so their agreement shows little. RPBE has no dispersion, so it binds large fragments too weakly, to the slab and to each other. A star marks what is adsorbed. Energies are electronic, with no zero-point energy unless they say so. PET-MAD ran with D3 dispersion. The slab is Nb27Si60, with its lowest 45 atoms held, in a cell of 1.53 nm² by 25 Å, with a dipole correction. Its k-mesh is 2×2 shifted for structures and 3×3 shifted for energies, which are extrapolated from a Gaussian smearing of 0.2 eV. Each energy had a search for lower electronic states. rev-vdW-DF2's also tested for a magnet, and the other methods have spin only where it found one. In a bond or a structure the slab's atoms are marked (s) and the layer's (l), and z is from the slab's highest atom under the layer alone. Atoms count as bonded within 1.22 times the sum of their covalent radii plus 0.1 Å, and hollows of different stacking aren't told apart. Wavenumbers are with the slab held still, so by the reduced mass the stretch of a bond to one of its atoms is too low, by up to about half where that atom is much the lighter. The layer is held still too, so the stretch of a heavy atom's bond to one of its light atoms can be several times too low. The layer's copies are spectators, and whatever the equation names is added to them. Every structure has that same count, which stay whole on the slab but are arranged anew, and its energy is taken against the layer alone, as its own search arranged it, which needn't be the lowest way. What is added can squeeze the spectators into the rest of a small cell, which can cost more than on a wide face at this coverage. Only a metal atom that is added, bare or in a complex, may bond to spectators, and not if one of its ligands is their like. Any other bond to one counts as another species, and so as another step. Whether such a layer would form, or last at a process's temperature, isn't tested here.", "the_layer_alone_in_rev-vdW-DF2": {"copies_by_their_bonds": {"F to 1 Si": 13, "F to 1 Nb and 1 Si": 10, "F to 2 Nb and 1 Si": 2}, "copies_under_a_slab_atom": 3, "it_rebuilds_the_face": "It moves atoms of the slab by up to about 1.6 Å."}, "known_errors": ["Against 9 binding energies of H, O and small molecules on Ru, Rh and Ir, derived from measurements, the mean absolute error was 0.33 eV (29% of the mean size) in rev-vdW-DF2, 0.49 (43%) in r²SCAN+rVV10, 0.33 (29%) in optB88-vdW and 0.29 (25%) in RPBE. In rev-vdW-DF2, all of them were too strong. RPBE's error is mostly that of NH₃ and two alkanes, which it binds too weakly or not at all. In rev-vdW-DF2, 7 differences between them of over 0.2 eV (0.61 on average) were 25% off, and 100% had the right sign. So rev-vdW-DF2 missed our pass mark (0.2 eV and 25%, with differences under 50% off and 85% right in sign). Trends between faces are barely tested. No measured case had a halogen, a precursor or a large ligand, or was on Mo or a compound.", "That check is of clean faces. Among spectators only two values were checked, water's binding among O on Ru and CO's barrier to burning among O on Rh (with 0.44 of a layer, against the measured 0.5), and the mean absolute error was 0.18 eV (20% of the mean size) in rev-vdW-DF2, 0.33 (37%) in r²SCAN+rVV10, 0.18 (21%) in optB88-vdW and 0.27 (30%) in RPBE. These are too few for a pass.", "A lower arrangement may exist. A fragment that is no step's reactant has seldom had such a start.", "Of 161 random states and tops on covered faces, a search twice as long from another seed found one lower by over 0.1 eV for 29 (18%), by 1.12 eV at most, and only a higher one for 25. It found one for 1 of the 2 that had none.", "In 14 random cases with no spin in the narrower cells, VASP's r²SCAN+rVV10 gave the saddles' heights over their two ends within 0.008 eV of this program's on average (1.0% of their mean size), and 0.04 eV at worst."], "search": "The learned potential PET-MAD relaxed 118 starts, and then 64 changes to the lowest. Some were set aside, as one of the slab's atoms left its site (35 starts); a spectator rose out of contact with the slab (24 starts); it bonded to a spectator (7 starts); it broke up (6 starts). Another learned potential relaxed the lowest again. DFT relaxed 3 of the proposed structures.", "reaction": "SiH4(g) + HCl(g) → SiH2Cl* + 1.5 H2(g)", "its_energy_eV": {"covered": {"r²SCAN+rVV10": 0.01, "optB88-vdW": -0.3, "RPBE": 0.69, "signs": "differ, but only by RPBE's"}, "clean": {"rev-vdW-DF2": -1.79, "r²SCAN+rVV10": -1.85, "optB88-vdW": -1.6, "RPBE": -1.02}}, "rise_from_the_clean_face_eV": {"r²SCAN+rVV10": 1.86, "optB88-vdW": 1.3, "RPBE": 1.72, "signs": "agree"}, "in_rev-vdW-DF2": {"bonded": "Si to 1 Si", "bonded_on_the_clean_face": "Si to 2 Nb and 2 Si; H to 1 Nb (×2)", "bonds_to_the_slab_Å": {"Si1–Si(s)": [2.4]}, "own_bonds_Å": {"Si1–H2": 1.49, "Si1–H3": 1.49, "Si1–Cl4": 2.06}, "bader_charge_e": 0.21, "bader_charges_e": {"Si1": 2.17, "H2": -0.62, "H3": -0.61, "Cl4": -0.72}, "work_function_eV": {"the_layer_alone": 6.32, "with_it": 6.13}, "wavenumbers_cm-1": "50 65 92 126 280 464 537 664 773 897 2157 2180", "to_the_nearest_spectators_Å": ["Si1–F(l) 2.96", "Si1–F(l) 3.01", "Si1–F(l) 3.11"], "structure_Å": "Si1 0.00 0.00 2.25; H2 -0.28 -1.40 2.66; H3 1.22 0.54 2.91; Cl4 -1.62 1.17 2.74; Si(s) 0.50 -0.08 -0.10; F(l) 1.16 -1.65 0.08; F(l) 0.49 2.50 0.63; F(l) -2.35 -1.04 0.50"}, "notes_on_the_results": {"doubts": ["SiH2Cl*, with the layer, moves an atom of the slab by about 1.59 Å, so it doesn't simply lie on the face as that was cut."]}, "run_times": ["a search for a fragment's layers with the learned potential PET-MAD (123 atoms): 4,929 s on 16 vCPUs (AMD EPYC).", "anneals by molecular dynamics, and relaxations with a learned potential, and not DFT (112 atoms): 161 s on one shared H100.", "relaxations with a learned potential, and not DFT, 2 runs (112 to 116 atoms): 1 to 2 s each on one shared H100.", "rev-vdW-DF2 relaxation of a slab in our DFT code, 8 runs (112 to 116 atoms): 68 to 407 s each on 16 vCPUs (AMD EPYC, Intel Xeon).", "rev-vdW-DF2 single point on a slab in our DFT code, with a search for lower electronic states, 4 runs (112 to 116 atoms): 32 to 588 s each on 16 vCPUs (AMD EPYC, Intel Xeon).", "a search for a fragment's poses with the learned potential PET-MAD (91 atoms): 195 s on 16 vCPUs (AMD EPYC).", "a search for a fragment's poses among spectators with the learned potential PET-MAD (116 atoms): 1,175 s on 16 vCPUs (Intel Xeon).", "r²SCAN+rVV10 single point on a slab in our DFT code, with a search for lower electronic states, 2 runs (112 to 116 atoms): 146 to 172 s each on 16 vCPUs (AMD EPYC).", "optB88-vdW single point on a slab in our DFT code, with a search for lower electronic states, 2 runs (112 to 116 atoms): 80 to 81 s each on 16 vCPUs (Intel Xeon).", "RPBE single point on a slab in our DFT code, with a search for lower electronic states, 2 runs (112 to 116 atoms): 71 to 77 s each on 16 vCPUs (Intel Xeon).", "rev-vdW-DF2 force constants of an adsorbate by finite differences in our DFT code (116 atoms): 327 s on 16 vCPUs (AMD EPYC)."]}